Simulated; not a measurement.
{"formula": "ZrVGe", "space_group": "I4/mmm", "property": "surface energy and work function", "of": {"face": "(0 0 1)", "termination": "Zr, with Ge at 0.70 Å beneath it as cut"}, "method": {"name": "r²SCAN on a slab", "program": "dft", "known_error": "In our r²SCAN tests on four faces of Fe and Ni, work functions were 0.25 to 1.0 eV too low, and Fe's mean surface energy matched measurement; other magnets' are untested."}, "notes": ["Those differ slightly, which adds to the error of any difference between the runs, and can by itself fail a check.", "The slab was started in the crystal's magnetic order, and no other was tried at the face.", "The surface stress is rough: in our test on one face of a metal, it went from 0.8 to 1.9 N/m with the mesh and the thickness.", "The moments are sizes, for each element's outermost atoms, however deep those lie. Each is within a sphere whose radius is about 0.4 of its atom's shortest bond, so a change in that bond at the face changes the value by that alone.", "The cut breaks 28.3 Zr–Zr (3.42 Å) and 14.2 Zr–Ge (2.85 Å) bonds per nm², for the two new faces together.", "The slab is bare and stoichiometric. A learned potential (PET-OMat) chose its cut and starting positions, from which r²SCAN relaxed it. A reconstruction may have been missed, and no other thickness was tried."], "caution": "The crystal's structure or ground state is in some doubt; see the notes after the results.", "values": {"surface_energy_J_per_m2": 1.84, "work_function_eV": 2.95, "tensile_surface_stress_averaged_over_directions_N_per_m": -1.1, "outer_atoms_move_out_from_slab_middle_A": {"Zr": -0.24}, "moment_within_spheres_of_topmost_atoms_μB": {"V": 1.04}, "their_moment_within_spheres_in_the_crystal_μB": {"V": 1.26}}, "structure": {"cell": {"a": 3.759, "c": 14.547}, "sites": [["Zr", "4e", 0, 0, 0.1763], ["V", "4c", 0, 0.5, 0], ["Ge", "4e", 0, 0, 0.3721]], "relaxed_in": "r²SCAN", "starting_structure": "a calculated one from the Materials Project", "slab": {"atoms": 12, "thickness_A": 14.5, "surface_cell": {"a": 3.76, "b": 3.76, "gamma": 90.0}}}, "ground_state": {"method": "r²SCAN", "program": "dft", "energy_above_hull_meV_per_atom": 0, "magnetic_order": "antiferromagnetic"}, "notes_on_the_results": {"notes": ["The remaining notes are on the crystal's structure and ground state.", "Only some starts reach its moments, and DFT often gives such a metal moments that the real one lacks, so this one's may not be real."]}, "run_times": {"this_property": ["The learned potential PET-OMat, first guess at the structure, which DFT may not use (12 atoms): 6 s on 4 vCPUs (AMD EPYC).", "The learned potential PET-OMat, screening and relaxations of candidate slabs, 3 runs (at most 96 atoms): from 38 s (1 face) to 2.6 min (12 faces) on 16 vCPUs, summing to 3.9 min.", "r²SCAN relaxation in a fixed cell, 6 runs (spin-polarised, cell with vacuum): from 46 s (12 atoms, 100 k-points, 5 steps) to 15 min (48 atoms, 20 k-points, 6 steps) on 16 vCPUs (AMD EPYC), summing to 41 min.", "r²SCAN single point, 9 runs (spin-polarised): from 28 s (12 atoms, 1,125 k-points) to 7.6 min (48 atoms, 45 k-points, cell with vacuum) on 16 vCPUs (AMD EPYC), summing to 30 min.", "r²SCAN relaxation in a fixed cell (36 atoms, 30 k-points, spin-polarised, cell with vacuum, 9 steps): 44 min on 16 vCPUs (AMD EPYC).", "Together these used 32 vCPU-hours.", "These runs were for 6 cuts of its faces together."]}}